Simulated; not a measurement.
{"material": "Fm-3m ScAs(100) on Pm-3m CuAu₃(100)", "family": "joints between two conductors", "design": {"substrate": "CuAu3", "film": "ScAs", "fit": 1}, "method": "One abrupt interface between two stoichiometric slabs in vacuum, at 0 K, with the film strained to the substrate. Indices are on the axes of each space group's standard setting. Each crystal was relaxed beforehand in r²SCAN+rVV10 in VASP. The learned potential PET-MAD ranked its faces and endings, and with D3 chose the arrangement, and but for magnetic metals and some other magnets set the film's thinning and inner displacements and each slab's far face, which DFT holds as they are. r²SCAN+rVV10 in our DFT code (PAW, 480 eV, dipole correction) relaxed up to 6 Å on each side of the interface, and the same atoms of each slab alone, for up to three pairs of endings. The values are those of the pair with the highest work of separation less the cost of its two cuts, which is the potential's less what the bare slabs gain in DFT.", "check_against_measurements": {"summary": "The works were compared with published values for 30 pairs. The 6 pairs of solid elements, whose values rest on estimated surface energies, were 0.27 J/m² off (root mean square), but the 24 of a metal on a carbide, nitride or boride, mostly measured as liquid drops and then raised by 28% (the median by which the solid metals' calculated surface energies exceed their liquids' measured surface tensions), were 1.3 J/m² too high on average, and their differences hardly beat predicting none (1.15 against 1.26 J/m²). The work functions of 41 faces, nearly all of elements, were 0.31 eV off, and 0.11 eV too low on average. Works between other compounds, and the distance, are unchecked. About a fifth of the library was added after this comparison: most of its magnets, ordered alloys and semimetals, every crystal of over 24 atoms, and those with Pr, Nd or a noble gas.", "properties": {"work of separation": {"bar": "missed, with an error in a change of 1.18 J/m², against a bar of 0.45 and 1.44 for predicting no change", "least_change_taken_as_resolved": "1.45 J/m²"}, "contact potential": {"bar": "missed, with an error in a change of 0.41 eV, against a bar of 0.30 and 0.82 for predicting no change", "least_change_taken_as_resolved": "0.45 eV"}}}, "warnings": ["Nothing tests how far the two crystals would react in time, or whether this interface could be grown. Other faces, endings or oxygen contents can give very different values."], "caution": "Some of these results are doubtful; see the notes after them.", "substrate": {"formula": "CuAu3", "space_group": "Pm-3m", "lattice_lengths_A": [3.999, 3.999, 3.999], "face": "(100)", "cells_in_the_ending": 1, "outer_planes_before_relaxing": "CuAu, Au₂ at 2.0 Å", "on_the_relaxed_bare_face": "each element's outermost atom lies at a depth of 0.0 Å for Au and 0.2 Å for Cu", "bare_work_function_eV": 4.96}, "film": {"formula": "ScAs", "space_group": "Fm-3m", "lattice_lengths_A": [5.47, 5.47, 5.47], "face": "(100)", "cells_in_the_ending": 1, "outer_planes_before_relaxing": "ScAs, ScAs at 2.7 Å", "on_the_relaxed_bare_face": "each element's outermost atom lies at a depth of 0.0 Å for As and 0.2 Å for Sc", "note": "The lattice lengths are the unstrained crystal's, and the bare levels the strained film's.", "bare_work_function_eV": 4.31}, "fit": "1 cell of ScAs(100) on 1 of CuAu₃(100), with [01-1] along [010], in 16.0 Å² and 22 atoms; the film is strained by +3.4% and +3.4% in the plane and −1.2% along its normal", "values": {"work_of_separation_J_per_m2": 1.99, "shortest_distance_across_A": 2.75, "contact_potential_eV": -0.66}, "standard_errors": {}, "definitions": {"work_of_separation_J_per_m2": "The energy to part the interface into two relaxed slabs, with the film still strained.", "shortest_distance_across_A": "The shortest distance between an atom of the substrate and one of the film.", "contact_potential_eV": "The film's work function less the substrate's, on the bare faces that join."}, "search": ["the learned potential PET-MAD, with D3's dispersion, relaxed 32 placings of 2 pairs of endings, and has a work of separation of 2.21 J/m² for this one", "CuAu₃ ends, before relaxing and in one cell of its face, in CuAu, Au₂ at 2.0 Å", "ScAs ends, before relaxing and in one cell of its face, in ScAs, ScAs at 2.7 Å"], "other_endings": ["in the same DFT with CuAu₃ ending in Au₂, CuAu at 2.0 Å, which ranks 0.33 J/m² behind: contact potential −0.76 eV and work of separation 1.67 J/m², with a bare work function of 5.07 eV for CuAu₃ and As–Au nearest across (its joined cell's furthest atom, of Sc, moved 0.07 Å)"], "bonding": "shortest distance across 2.75 Å (As–Au, the film's atom first); contacts within 1.17 times their covalent radii and 0.7 Å of both atoms' shortest: As–Au 12.5 per nm² at 2.75–2.76 Å, As–Cu 12.5 per nm² at 2.83–2.84 Å, Sc–Au 12.5 per nm² at 2.91–2.92 Å, Sc–Cu 12.5 per nm² at 3.00 Å", "structure": {"cell_A": [[3.999, 0.0, 0.0], [0.0, 3.999, 0.0], [0.0, 0.0, 36.0]], "symbols": "Au Au Cu Au Au Au Cu Au Au Au Cu Au Sc As Sc As Sc As Sc As Sc As", "substrate_atoms": 12, "positions_from_the_learned_potential_A": [[0.0, 2.0, 6.58], [2.0, 4.0, 6.58], [4.0, 0.0, 8.52], [2.0, 2.0, 8.56], [0.0, 2.0, 10.55], [2.0, 4.0, 10.55], [0.0, 4.0, 12.55], [2.0, 2.0, 12.54], [0.01, 2.0, 14.52], [2.01, 3.99, 14.56], [0.01, 4.0, 16.49], [2.01, 1.99, 16.59], [2.02, 3.98, 29.25], [0.02, 1.98, 29.42], [0.02, 1.98, 26.67], [2.02, 3.98, 26.64], [2.02, 3.98, 23.96], [0.02, 1.98, 23.96], [0.02, 1.98, 21.27], [2.02, 3.98, 21.29], [2.01, 3.98, 18.68], [0.01, 1.98, 18.47]], "relaxed_positions_A": [[0.0, 2.0, 6.58], [2.0, 4.0, 6.58], [4.0, 0.0, 8.52], [2.0, 2.0, 8.56], [0.0, 2.0, 10.55], [2.0, 4.0, 10.55], [0.0, 4.0, 12.56], [2.0, 2.0, 12.56], [0.01, 2.0, 14.51], [2.01, 3.99, 14.6], [0.01, 3.99, 16.5], [2.01, 1.99, 16.61], [2.01, 3.99, 29.33], [0.02, 1.99, 29.5], [0.02, 1.99, 26.75], [2.01, 3.99, 26.72], [2.02, 3.98, 24.04], [0.02, 1.99, 24.04], [0.02, 1.99, 21.35], [2.01, 3.99, 21.34], [2.01, 3.99, 18.73], [0.01, 1.99, 18.51]], "largest_force_eV_per_A": 0.018}, "notes_on_the_results": {"warnings": ["ScAs has few states at its Fermi level, which its faces, strain or doping can therefore move, and it's calculated without spin–orbit coupling."]}, "run_times": ["structure search with the learned potential PET-MAD and D3 (22 atoms): 92 s on 16 vCPUs (AMD EPYC).", "r²SCAN+rVV10 relaxation of a slab in our DFT code, 5 runs (10 to 22 atoms): 13 to 108 s each on 16 vCPUs (AMD EPYC, Intel Xeon).", "r²SCAN+rVV10 single point of a slab in our DFT code, 5 runs (10 to 22 atoms): 28 to 83 s each on 16 vCPUs (AMD EPYC, Intel Xeon)."]}